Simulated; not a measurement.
{"formula": "Ca2InRhO6", "space_group": "P2_1/c", "property": "Bader charges", "method": {"name": "r²SCAN, with Bader's analysis of the density", "program": "our DFT code", "known_error": "In our tests on over 100 crystals, our DFT code's and VASP's mean charges of an element differed by 0.01 e in the median, and by about 0.3 e at most, in perchlorates, where our DFT code's match a calculation with all the electrons."}, "notes": ["Sites are numbered by element in the order of the structure's list, and are given only where an element's atoms differ by 0.05 e or more.", "A Bader charge is not an oxidation state: in a salt it's usually smaller, and in an alloy it also counts how the atoms share the space.", "Our own script averages the atoms' charges, and gives any maximum of the density on a bond between two like atoms of a non-metal or metalloid to those atoms.", "The remaining notes are on the crystal's structure and ground state.", "r²SCAN can choose the wrong magnetic order, or give one to a crystal that really has none."], "caution": "The crystal's structure or ground state is in some doubt; see the notes after the results.", "structure": {"cell": {"a": 5.442, "b": 5.697, "c": 9.481, "beta": 124.3}, "sites": [["Ca", "4e", 0.2639, 0.0602, 0.7498], ["In", "2a", 0, 0, 0], ["Rh", "2d", 0.5, 0, 0.5], ["O", "4e", 0.1531, 0.045, 0.2602], ["O", "4e", 0.2625, 0.6842, 0.0491], ["O", "4e", 0.3771, 0.2102, 0.0616]], "relaxed_in": "r²SCAN", "starting_structure": "a calculated one from the Alexandria database"}, "values": {"mean_charges_e": {"Ca": 1.6, "In": 1.96, "Rh": 1.85, "O": -1.17}, "charges_of_unlike_sites_e": {"O1": -1.19, "O2": -1.13, "O3": -1.19}, "mean_basin_volumes_Å3": {"Ca": 11.4, "In": 11.3, "Rh": 10.1, "O": 12.8}}, "ground_state": {"method": "r²SCAN", "program": "our DFT code", "energy_above_hull_meV_per_atom": 45, "magnetic_order": "antiferromagnetic"}, "notes_on_the_results": {"notes": ["The remaining notes are on the crystal's structure and ground state.", "Without a U, the gap in r²SCAN of a compound with moments on an open d shell can be several times too narrow.", "The ground state leaves out spin–orbit coupling, which is strong on Rh, and can change or remove the moments, and with them the order and any gap."]}, "run_times": {"this_property": ["Our DFT code, r²SCAN single point with Bader charges (40 atoms, 200 k-points, spin-polarised): 3.1 min on 16 vCPUs (AMD EPYC)."]}}